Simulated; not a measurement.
{"formula": "Fe3AlSi2", "space_group": "P4/mmm", "property": "relaxed structure and formation energy", "method": {"name": "r²SCAN", "program": "dft", "known_error": "On alloys and other crystals with few anions or none in our tests, it missed measured formation enthalpies by 0.05 eV per atom and volumes by 1.5% on average. Its competing phases and elements may have used one too. Put on one zero, their energies agreed within 0.13 meV per atom in nine of ten, but about one magnetic run in fifty ended in another state."}, "notes": ["A learned potential took the relaxation's first steps, and DFT finished it. No distortion of lower symmetry was looked for, except any that an order of spins or orbitals brings, so the crystal may be unstable against one.", "The hull is built from a list of measured and predicted phases of these elements, in the same method. Most of those were relaxed by a learned potential and then loosely by DFT, which in a few left the potential's cell as it was.", "In our tests the cohesive energies of 22 transition metals missed by 0.4 eV per atom on average, and a compound carries its elements' errors in proportion.", "The states at the Fermi level are averaged over about 0.1 eV.", "A label such as Fe1 counts that element's sites, in the structure's order.", "The formation energy is relative to ferromagnetic bcc Fe, fcc Al and diamond Si.", "Our list of phases has no other structure of this formula, so none was compared.", "r²SCAN puts the magnetic metals Cr, Fe and Co too low in energy beside many of their compounds, so one that has been made can seem unstable, most of all where that element is among its competing phases. In our tests, the formation energies of CoSb, Co₂P, Zr₂Co, HfCo₂, FeGe, FeSi and Cr₃Si lay about 0.1 to 0.2 eV per atom above measured ones, but those of Pt's alloys with Cr or Fe (CrPt₃, FePt, FePt₃ and Fe₃Pt) lay about as far below."], "structure": {"cell": {"a": 2.758, "c": 8.311}, "sites": [["Fe", "1a", 0, 0, 0], ["Fe", "2g", 0, 0, 0.32], ["Al", "1d", 0.5, 0.5, 0.5], ["Si", "2h", 0.5, 0.5, 0.1671]], "relaxed_in": "r²SCAN", "before_relaxation": {"source": "a calculated one from the Open Quantum Materials Database", "space_group": "P4/mmm", "cell": {"a": 2.782, "c": 8.37}, "sites": [["Fe", "1a", 0, 0, 0], ["Fe", "2g", 0, 0, 0.3199], ["Al", "1d", 0.5, 0.5, 0.5], ["Si", "2h", 0.5, 0.5, 0.1671]]}}, "values": {"formation_energy_eV_per_atom": -0.273, "energy_above_hull_meV_per_atom": 18, "cohesive_energy_eV_per_atom": 4.76, "band_gap_eV": 0.0, "states_at_fermi_level_per_eV_per_atom": 0.51, "unenhanced_sommerfeld_coefficient_mJ_per_K2_per_mol_of_atoms": 1.2, "density_g_per_cm3": 6.58, "volume_Å3_per_atom": 10.54, "magnetic_order": "none", "dimensions_of_bonding": 3, "is_polar": false, "nearest_neighbours_Å": {"Fe–Si": 2.33, "Fe–Al": 2.46}, "neighbours": {"Fe1": "8 Si at 2.39 Å and 6 Fe (2 at 2.66 and 4 at 2.76 Å)", "Fe2": "4 Si at 2.33 Å, 4 Al at 2.46 Å and 5 Fe (1 at 2.66 and 4 at 2.76 Å)", "Al": "8 Fe at 2.46 Å, 4 Al at 2.76 Å and 2 Si at 2.77 Å", "Si": "8 Fe (4 at 2.33 and 4 at 2.39 Å), 5 Si (4 at 2.76 and 1 at 2.78 Å) and 1 Al at 2.77 Å"}, "lowest_mixture_of_other_formulas": [{"formula": "Fe6AlSi5", "space_group": "Immm", "share_of_atoms": 0.8, "formation_energy_eV_per_atom": -0.302, "structure_is_by_analogy": true}, {"formula": "Fe3Al4", "space_group": "C2/m", "share_of_atoms": 0.14, "formation_energy_eV_per_atom": -0.251, "structure_is_by_analogy": true}, {"formula": "Fe2Al", "space_group": "P-3m1", "share_of_atoms": 0.06, "formation_energy_eV_per_atom": -0.227, "structure_is_from": "Alexandria"}], "energy_above_that_mixture_meV_per_atom": 18}, "notes_on_the_results": {"notes": ["The relaxed crystal is itself among the listed phases, one from OQMD.", "No lower state came from starting with parallel or opposed spins."]}, "run_times": {"relaxation_and_ground_state": ["The learned potential PET-OMat, first guess at the structure, which DFT may not use (6 atoms): 7 s on 4 vCPUs (Intel Xeon).", "r²SCAN single point, 30 runs: from 4 s (6 atoms, 128 k-points, spin-polarised) to 18 s (12 atoms, 294 k-points, spin-polarised, light settings) on 4 vCPUs, summing to 4.0 min.", "r²SCAN single point, 3 runs (spin-polarised, light settings): from 5 s (12 atoms, 400 k-points) to 17 s (24 atoms, 150 k-points) on 16 vCPUs (AMD EPYC), summing to 34 s.", "r²SCAN relaxation (6 atoms, 588 k-points, 6 steps): 7 s on 4 vCPUs (Intel Xeon 6975P-C).", "r²SCAN relaxation, 2 runs (12 atoms, 243 k-points, spin-polarised, 7 steps): 11 to 12 s each on 16 vCPUs (AMD EPYC).", "r²SCAN single point with band energies (6 atoms, 726 k-points, bands at 313 k-points): 32 s on 4 vCPUs (AMD EPYC 7R43).", "Together these used 34 vCPU-minutes."]}}